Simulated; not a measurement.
{"material": "amorphous SiO₂/largely crystalline HfO₂ with an oxide layer of U, at 10.9×10¹⁴ cations/cm²", "family": "thinner and thicker dipole layers between amorphous silica and largely crystalline hafnia", "design": {"dopant": "U", "codopant": null, "share": 50, "cations": 12}, "added_cations_1e14_per_cm2": {"U": 10.88}, "method": "Learned potentials made this structure. NEP89 quenched the two films, and PET-MAD relaxed them, and then, with every mass set to 25 u, melted the middle of the stack at 5000 K, held it at 3200 K for 4.5 ps, cooled it to 1400 K in 9 ps and then to 100 K, and relaxed it. r²SCAN at 500 eV (PAW, Γ point, dipole correction) then relaxed it for up to 12 steps, towards 0.12 eV/Å. Atoms tagged 0 stayed where the potentials put them, and those tagged 2 moved as one body. The undoped stacks' and crystalline oxides' values were calculated beforehand in the DFT code, with the same PAW files. A threshold shift is the vacuum step of a blank, which is the same stack with a layer of HfO₂, less this stack's. The blank's layer has as many cations as this one. What HSE06 adds to the blank is taken from a blank with eight. No cell was tested for whether bonds still join the silica to the hafnia.", "check_against_measurements": "At this dose the method failed its check. With La, Al and Y, mean shifts from the blank were 0.37 V off, where predicting no shift gives 0.29, though the three came out in the measured order. From the stack with no layer, which wasn't the check's zero, they were 0.20 V off. The measured values were interpolated or scaled from other doses, and the other elements and quantities are unchecked at this one. No measured shift was compared for U.", "limits": "There is no silicon channel, gate metal or fixed charge, and the layer was put at the interface by hand. The potentials have no explicit long-range electrostatics. PET-MAD's energies favour large dipoles more than r²SCAN's do, so it probably exaggerates differences between layers. The slab's free faces can set its gap. The melt's height is fixed by an assumed volume for each oxide, which the added thickness mostly repeats.", "note": "This is one small glass. Its step scatters from glass to glass by 0.6 to 1.2 V, depending on the layer, so only the mean of many is a prediction. A state's shares are as the DFT code divides it among the atoms, and another division would give other shares.", "zero_of_the_shifts": "The blank only adds HfO₂ to HfO₂, which should shift nothing, yet its vacuum step lies 0.41 ± 0.05 V from that of the stack with no layer, for an unknown cause. So the zero of these shifts is unsure by about that much, and those from the blank were mostly more negative than the measured ones. This layer's mean shift is negative from the blank and positive from the stack with no layer, so the calculation doesn't show which way it moves a threshold.", "threshold_shift_of_all_cells_V": {"mean": -0.301, "standard_error": 0.068, "cells": 117, "mean_from_the_stack_with_no_layer": 0.096}, "r2SCAN": {"vacuum_step_hafnia_less_silica_eV": -0.725, "slab_gap_eV": 1.528, "highest_filled_state_shares": {"O": 0.92, "Si": 0.0, "Hf": 0.05, "U": 0.03}, "lowest_empty_state_shares": {"O": 0.1, "Si": 0.0, "Hf": 0.0, "U": 0.9}, "threshold_shift_V": -1.213, "largest_force_left_eV_per_angstrom": 0.136, "dopants": {"U": {"effective_coordination_number": 3.7, "oxygen_bond_angstrom": 1.955, "share_of_its_oxygens_on_Si": 0.0, "share_of_its_oxygens_on_Hf": 0.53}}, "Si_O_Si_bridges": 48, "oxygens_on_one_Si": 0, "O_O_bonds": 0}, "structure_from_the_learned_potentials": {"cell_angstrom": [10.5, 10.5, 33.0], "elements": "O O Si O O O O Si O O O Si O O O Si O Si Si O O O O O O O Si O Si Si O O O Si O O Si O Si O Si O O O O Si O O Si O Si O O O O Si O O Si O O Si Si O O Si Si O Si Si O O O Hf O Hf O Hf Hf Hf Hf Hf O O O O O Hf O O O O O O O Hf O Hf O Hf O Hf O O Hf O Hf O Hf O O O Hf O O O O Hf O O O O O Hf O Hf Hf O O O Hf O Hf O O O O Hf O Hf O O O O O O U O O U O U O U O O U O O O O U O O O O O O O O O O O O O U O O O O O O U U O O O O U O U U", "tags": "011101100111100111110100110110010101000001100110000011000111101100001101111222121222221211121211222122211122121111222122121211211211111122222121111111111111111111111111111111111111111111111111", "positions_angstrom": [[8.967, 6.445, 8.52], [6.972, 0.524, 17.242], [1.359, 3.372, 12.271], [5.062, 6.766, 10.076], [9.405, 0.626, 8.406], [8.59, 6.107, 12.805], [9.189, 4.844, 10.606], [9.169, 3.607, 6.651], [5.308, 5.463, 5.692], [5.537, 2.881, 13.245], [7.983, 8.767, 12.912], [7.674, 7.337, 12.225], [6.767, 5.046, 20.977], [7.286, 8.563, 8.284], [1.901, 3.538, 7.933], [0.802, 0.322, 12.174], [8.434, 10.48, 10.902], [2.023, 4.339, 9.329], [9.635, 10.335, 9.795], [2.909, 9.451, 10.05], [4.008, 9.13, 7.773], [3.601, 4.724, 9.461], [6.119, 5.39, 8.125], [0.86, 5.498, 9.193], [4.587, 10.434, 11.763], [7.512, 0.948, 13.205], [3.455, 10.267, 8.768], [8.031, 3.482, 12.504], [3.344, 9.358, 11.615], [6.698, 5.622, 6.573], [3.082, 10.198, 5.611], [0.471, 0.302, 10.569], [2.336, 0.606, 7.944], [8.454, 10.269, 12.532], [7.866, 4.524, 6.226], [1.075, 1.834, 12.6], [9.377, 0.523, 6.779], [7.292, 7.122, 6.217], [1.704, 3.716, 6.33], [3.676, 7.601, 5.477], [1.979, 0.696, 6.35], [2.069, 9.862, 12.474], [6.138, 7.015, 12.558], [3.804, 6.419, 7.657], [4.608, 0.813, 9.291], [4.216, 3.607, 12.481], [6.419, 1.819, 11.031], [8.884, 2.026, 6.327], [8.414, 7.812, 9.194], [9.402, 3.874, 8.236], [4.685, 5.792, 8.848], [0.396, 0.261, 6.202], [1.56, 3.545, 10.66], [10.165, 2.965, 19.089], [2.661, 4.949, 5.767], [9.754, 5.168, 9.141], [0.123, 4.007, 5.969], [0.083, 4.276, 12.754], [6.916, 2.317, 12.506], [4.557, 5.102, 11.978], [7.817, 7.454, 10.634], [7.172, 8.71, 6.65], [9.108, 4.671, 12.201], [3.991, 2.513, 11.268], [8.358, 9.813, 6.281], [4.127, 9.036, 6.156], [3.829, 6.07, 6.074], [2.122, 2.226, 5.774], [4.827, 6.668, 11.687], [4.906, 1.252, 10.823], [5.762, 9.239, 5.984], [9.708, 8.766, 9.39], [7.221, 6.553, 23.424], [5.661, 1.287, 23.543], [1.864, 1.596, 21.321], [3.943, 9.296, 25.988], [0.442, 5.415, 27.468], [2.19, 1.459, 27.091], [0.026, 4.455, 20.478], [7.439, 4.052, 25.998], [5.783, 5.098, 22.796], [2.192, 6.712, 27.096], [9.181, 5.462, 25.516], [7.443, 7.86, 27.523], [9.179, 0.211, 25.505], [0.441, 7.857, 27.519], [2.455, 9.649, 21.522], [0.441, 4.049, 25.993], [1.728, 4.627, 19.097], [7.187, 5.25, 16.166], [4.45, 4.967, 14.677], [5.694, 8.181, 25.707], [7.743, 1.388, 23.378], [2.19, 5.461, 25.513], [3.862, 7.524, 20.289], [4.283, 8.644, 22.205], [7.439, 2.607, 27.521], [7.441, 9.298, 25.988], [9.188, 2.935, 25.704], [9.339, 2.755, 23.451], [9.19, 8.182, 25.704], [0.44, 9.297, 25.99], [7.436, 0.165, 27.462], [0.332, 8.901, 19.835], [0.855, 8.354, 21.937], [7.041, 8.506, 20.591], [9.187, 1.461, 27.09], [5.689, 2.935, 25.707], [1.823, 0.421, 23.315], [5.692, 5.464, 25.514], [4.004, 2.248, 20.14], [2.579, 7.267, 22.614], [3.068, 0.461, 19.764], [3.756, 9.507, 23.902], [3.942, 0.162, 27.461], [2.193, 2.932, 25.702], [0.441, 2.605, 27.514], [10.361, 1.227, 20.225], [5.688, 0.212, 25.503], [3.942, 7.856, 27.518], [7.649, 4.117, 23.865], [2.191, 8.182, 25.704], [1.208, 7.027, 17.97], [5.693, 6.711, 27.101], [10.391, 10.386, 21.88], [3.325, 2.997, 21.876], [5.689, 1.458, 27.091], [0.206, 4.359, 23.918], [3.818, 4.438, 23.67], [0.433, 0.164, 27.461], [5.772, 3.513, 20.017], [9.774, 2.797, 21.525], [2.058, 5.533, 23.414], [4.733, 9.879, 20.387], [0.389, 6.844, 23.592], [2.21, 4.854, 16.338], [7.438, 5.415, 27.478], [9.19, 6.712, 27.1], [3.938, 2.604, 27.52], [3.941, 4.048, 25.995], [2.188, 0.209, 25.508], [8.691, 8.133, 18.424], [3.941, 5.414, 27.47], [9.208, 5.391, 21.694], [3.625, 1.611, 23.365], [3.875, 2.532, 15.867], [6.259, 10.274, 19.072], [7.544, 3.45, 18.643], [2.713, 3.733, 13.09], [8.206, 9.926, 22.288], [4.25, 4.704, 20.932], [8.562, 2.407, 17.463], [4.817, 3.994, 18.193], [9.041, 6.378, 23.508], [9.996, 10.353, 13.002], [2.603, 7.965, 15.718], [4.474, 4.661, 16.428], [2.717, 9.227, 18.288], [0.246, 9.672, 16.3], [9.251, 7.93, 21.829], [3.81, 6.319, 17.897], [2.822, 6.097, 19.773], [4.571, 10.105, 15.468], [7.617, 8.774, 15.886], [5.564, 2.918, 22.213], [9.2, 1.583, 16.036], [5.932, 10.181, 22.514], [1.307, 0.705, 18.895], [8.298, 0.446, 20.749], [5.078, 6.902, 22.603], [0.988, 6.556, 20.736], [6.867, 6.306, 18.517], [0.761, 9.269, 23.846], [0.428, 1.691, 23.885], [9.333, 0.517, 18.546], [8.049, 6.859, 19.904], [4.535, 0.613, 18.089], [1.768, 4.35, 21.786], [3.733, 7.833, 12.027], [9.921, 4.003, 16.485], [6.394, 2.808, 16.227], [9.522, 5.584, 19.033], [3.932, 8.312, 16.907], [5.343, 1.241, 16.004], [7.854, 9.008, 23.87], [5.665, 8.628, 18.021], [6.438, 1.563, 19.784], [5.282, 7.082, 15.922], [7.49, 7.046, 16.286], [9.587, 6.732, 16.2], [0.235, 9.289, 18.022], [0.459, 5.449, 17.119]]}, "structure_after_r2SCAN": {"cell_angstrom": [10.5, 10.5, 33.0], "elements": "O O Si O O O O Si O O O Si O O O Si O Si Si O O O O O O O Si O Si Si O O O Si O O Si O Si O Si O O O O Si O O Si O Si O O O O Si O O Si O O Si Si O O Si Si O Si Si O O O Hf O Hf O Hf Hf Hf Hf Hf O O O O O Hf O O O O O O O Hf O Hf O Hf O Hf O O Hf O Hf O Hf O O O Hf O O O O Hf O O O O O Hf O Hf Hf O O O Hf O Hf O O O O Hf O Hf O O O O O O U O O U O U O U O O U O O O O U O O O O O O O O O O O O O U O O O O O O U U O O O O U O U U", "tags": "011101100111100111110100110110010101000001100110000011000111101100001101111222121222221211121211222122211122121111222122121211211211111122222121111111111111111111111111111111111111111111111111", "positions_angstrom": [[8.967, 6.445, 8.52], [7.154, 1.806, 17.118], [1.368, 3.39, 12.283], [5.054, 6.765, 10.077], [9.405, 0.626, 8.406], [8.644, 6.158, 12.787], [9.192, 4.843, 10.603], [9.169, 3.607, 6.651], [5.308, 5.463, 5.692], [5.542, 2.95, 13.274], [7.969, 8.801, 12.968], [7.691, 7.369, 12.243], [6.984, 6.204, 20.851], [7.286, 8.563, 8.284], [1.901, 3.538, 7.933], [0.808, 0.342, 12.174], [8.43, 10.471, 10.903], [2.023, 4.343, 9.328], [9.635, 10.334, 9.795], [2.908, 9.454, 10.049], [4.008, 9.13, 7.773], [3.605, 4.72, 9.457], [6.119, 5.39, 8.125], [0.86, 5.498, 9.193], [4.6, 10.431, 11.752], [7.546, 1.019, 13.166], [3.455, 10.267, 8.768], [8.009, 3.551, 12.494], [3.347, 9.365, 11.612], [6.698, 5.622, 6.573], [3.082, 10.198, 5.611], [0.463, 0.322, 10.572], [2.336, 0.606, 7.944], [8.455, 10.298, 12.537], [7.866, 4.524, 6.226], [1.095, 1.85, 12.606], [9.377, 0.523, 6.779], [7.292, 7.122, 6.217], [1.704, 3.716, 6.33], [3.676, 7.601, 5.477], [1.979, 0.696, 6.35], [2.072, 9.878, 12.464], [6.156, 7.034, 12.52], [3.804, 6.419, 7.657], [4.608, 0.813, 9.291], [4.206, 3.62, 12.446], [6.401, 1.869, 11.027], [8.884, 2.026, 6.327], [8.414, 7.812, 9.194], [9.402, 3.874, 8.236], [4.685, 5.792, 8.848], [0.396, 0.261, 6.202], [1.584, 3.56, 10.675], [10.396, 4.166, 18.929], [2.661, 4.949, 5.767], [9.754, 5.168, 9.141], [0.123, 4.007, 5.969], [0.09, 4.292, 12.748], [6.925, 2.366, 12.484], [4.567, 5.113, 11.988], [7.842, 7.504, 10.652], [7.172, 8.71, 6.65], [9.12, 4.71, 12.199], [3.987, 2.503, 11.276], [8.358, 9.813, 6.281], [4.127, 9.036, 6.156], [3.829, 6.07, 6.074], [2.122, 2.226, 5.774], [4.829, 6.684, 11.692], [4.908, 1.248, 10.819], [5.762, 9.239, 5.984], [9.713, 8.769, 9.376], [7.468, 7.684, 23.294], [5.857, 2.408, 23.409], [2.075, 2.758, 21.19], [4.178, 10.451, 25.847], [0.676, 6.57, 27.327], [2.425, 2.615, 26.95], [0.264, 5.629, 20.351], [7.673, 5.207, 25.857], [6.006, 6.249, 22.691], [2.426, 7.867, 26.955], [9.416, 6.617, 25.375], [7.678, 9.015, 27.382], [9.413, 1.367, 25.364], [0.675, 9.013, 27.378], [2.678, 10.808, 21.362], [0.675, 5.204, 25.852], [1.967, 5.772, 18.966], [7.069, 6.662, 16.028], [4.543, 6.104, 14.606], [5.928, 9.337, 25.566], [7.977, 2.513, 23.208], [2.424, 6.616, 25.372], [4.013, 8.685, 20.1], [4.523, 9.782, 22.04], [7.673, 3.762, 27.379], [7.675, 10.453, 25.847], [9.422, 4.091, 25.563], [9.558, 3.915, 23.31], [9.424, 9.337, 25.563], [0.674, 10.452, 25.848], [7.67, 1.32, 27.321], [0.459, 10.009, 19.686], [1.104, 9.509, 21.792], [7.162, 9.535, 20.612], [9.421, 2.616, 26.949], [5.924, 4.09, 25.566], [2.029, 1.609, 23.174], [5.927, 6.619, 25.373], [4.222, 3.39, 20.015], [2.827, 8.443, 22.499], [3.274, 1.615, 19.628], [4.054, 10.667, 23.74], [4.177, 1.317, 27.32], [2.427, 4.088, 25.56], [0.676, 3.76, 27.372], [10.532, 2.399, 20.074], [5.922, 1.368, 25.362], [4.176, 9.012, 27.377], [7.89, 5.266, 23.727], [2.426, 9.337, 25.563], [1.508, 8.208, 17.89], [5.927, 7.866, 26.96], [10.605, 11.568, 21.738], [3.541, 4.154, 21.739], [5.923, 2.613, 26.95], [0.416, 5.545, 23.77], [4.044, 5.603, 23.528], [0.667, 1.32, 27.32], [6.017, 4.629, 19.899], [9.984, 3.972, 21.378], [2.289, 6.702, 23.276], [4.944, 10.998, 20.194], [0.637, 8.024, 23.455], [2.334, 5.977, 16.282], [7.672, 6.57, 27.337], [9.424, 7.868, 26.959], [4.172, 3.76, 27.379], [4.176, 5.204, 25.854], [2.422, 1.365, 25.367], [8.643, 9.497, 18.404], [4.175, 6.57, 27.329], [9.45, 6.559, 21.595], [3.844, 2.767, 23.227], [4.02, 3.754, 15.922], [6.521, 11.393, 18.914], [7.734, 4.555, 18.548], [2.732, 3.762, 13.106], [8.437, 11.068, 22.166], [4.472, 5.85, 20.791], [8.802, 3.624, 17.286], [5.041, 5.193, 18.13], [9.288, 7.546, 23.411], [10.0, 10.367, 12.997], [2.647, 9.009, 15.525], [4.72, 5.826, 16.344], [2.859, 10.425, 18.058], [0.474, 10.871, 16.188], [9.474, 9.102, 21.705], [4.07, 7.514, 17.668], [3.072, 7.204, 19.594], [4.539, 11.392, 15.342], [7.851, 10.079, 15.722], [5.786, 4.077, 22.091], [9.442, 2.852, 15.83], [6.185, 11.35, 22.33], [1.478, 1.796, 18.813], [8.531, 1.481, 20.541], [5.306, 8.044, 22.461], [1.277, 7.709, 20.61], [7.075, 7.486, 18.421], [0.997, 10.438, 23.689], [0.657, 2.878, 23.759], [9.532, 1.761, 18.335], [8.244, 8.008, 19.877], [4.762, 1.789, 17.944], [1.986, 5.503, 21.657], [3.728, 7.841, 12.025], [9.908, 5.373, 16.329], [6.529, 4.044, 16.03], [9.709, 6.855, 19.001], [4.002, 9.527, 16.654], [5.477, 2.438, 15.902], [8.055, 10.134, 23.736], [5.918, 9.834, 17.777], [6.614, 2.629, 19.725], [5.393, 8.59, 15.579], [7.512, 8.449, 16.374], [9.775, 8.131, 16.39], [0.376, 10.391, 17.875], [0.654, 6.742, 16.872]]}, "run_times": ["melt and quench of 2 cells with the learned potential PET-MAD, 64 runs (192 atoms): 3,184 to 7,906 s each on 4 vCPUs (AMD EPYC, Intel Xeon).", "r²SCAN relaxation, 128 runs (192 atoms): 1,016 to 10,690 s each on 16 vCPUs (AMD EPYC, Intel Xeon).", "HSE06 single point, 4 runs (192 atoms): 844 to 1,442 s each on 16 vCPUs (AMD EPYC)."]}